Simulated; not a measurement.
{"formula": "Y2NiPt3Si4", "space_group": "P-4m2", "property": "plasma frequency and Fermi velocity", "method": {"name": "r²SCAN", "program": "The DFT code and BoltzTraP2 26.3.1", "known_error": "In our tests on 28 metals, its plasma frequencies missed the measured ones by 13% in the median and were mostly too high, most of all in the magnets Fe and FeSn, at 1.7 and 2.6 times the measured."}, "notes": ["BoltzTraP2 interpolated the bands from 765 irreducible k-points. The sums over the Fermi surface are at 300 K, without spin–orbit coupling. The plasma frequency is Drude's, unscreened. All electrons are taken to have one mean free path λ, which isn't calculated. Correlations that make electrons heavier are left out."], "values": {"plasma_frequency_eV": 4.77, "rms_fermi_velocity_1e5_m_per_s": 5.52, "resistivity_times_mean_free_path_1e-16_ohm_m2": 12.6, "lowest_plasma_frequency_eV": 3.74, "highest_plasma_frequency_eV": 5.21, "resistivity_times_mean_free_path_along_best_axis_1e-16_ohm_m2": 10.5, "resistivity_times_mean_free_path_along_worst_axis_1e-16_ohm_m2": 20.5}, "structure": {"cell": {"a": 4.1, "c": 9.906}, "sites": [["Y", "2g", 0, 0.5, 0.2456], ["Ni", "1a", 0, 0, 0], ["Pt", "1b", 0.5, 0.5, 0], ["Pt", "2g", 0, 0.5, 0.6289], ["Si", "1c", 0.5, 0.5, 0.5], ["Si", "1d", 0, 0, 0.5], ["Si", "2g", 0, 0.5, 0.8724]], "relaxed_in": "r²SCAN", "starting_structure": "a calculated one from the Alexandria database"}, "ground_state": {"method": "r²SCAN", "program": "dft", "energy_above_hull_meV_per_atom": 2, "magnetic_order": "none"}, "notes_on_the_results": {"notes": ["The plasma frequency is 5.21 eV in the ab plane and 3.74 along c, with a root mean square of 4.77. On their own k-mesh, these sums have 0.48 states per eV and atom at the Fermi level.", "The resistivity times λ is 10.5 × 10⁻¹⁶ Ω m² in the ab plane and 20.5 along c, with a harmonic mean of 12.6."]}, "run_times": {"this_property": ["r²SCAN single point with band energies (10 atoms, 256 k-points, bands at 56 k-points): 22 s on 4 vCPUs (AMD EPYC).", "r²SCAN single point with band energies, 6 runs (10 atoms, 256 k-points): from 12 s (bands at 312 k-points) to 26 s (bands at 765 k-points) on 16 vCPUs (AMD EPYC), summing to 1.8 min.", "BoltzTraP2, band interpolation and Boltzmann transport, 4 runs (10 atoms, 6 bands): from 5 s (56 irreducible k-points) to 12 s (765 irreducible k-points) on 4 vCPUs (Intel Xeon), summing to 29 s.", "Together these used 32 vCPU-minutes."]}}